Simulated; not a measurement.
{"formula": "Ta2C", "space_group": "P-3m1", "property": "relaxed structure and ground state", "method": {"name": "r²SCANh", "program": "dft", "in_general": "The crystal is relaxed with density functional theory in a plane-wave PAW code, using r²SCANh, a hybrid of r²SCAN with a tenth of exact exchange, with spin. DFT starts from a learned potential's guess (PET-MAD or PET-OMat) where that lies near the starting structure, and from the starting structure too where the guess goes far. A few collinear magnetic orders are tried wherever a moment survives, and the relaxation keeps the starting symmetry unless such an order lowers it. All this is at 0 K, for perfectly ordered crystals, without zero-point energy, spin–orbit coupling, a Hubbard U or long-range dispersion forces. Here r²SCAN relaxes each crystal first and searches its magnetic orders. r²SCANh then relaxes it again on a coarser k-mesh, and its energy is corrected to the usual mesh by the change that r²SCAN shows between the two. That leaves an error of about 2 meV per atom in an insulator, and up to 20 in a metal. Where both functionals give a crystal no moments and a gap of over 0.15 eV, and r²SCAN shows that the coarser mesh displaces its structure, that is corrected in the same way."}, "notes": ["r²SCANh began from r²SCAN's result, and ran on a coarser k-mesh. Its energy is corrected to the usual mesh by the change that r²SCAN shows between the two, which in a metal leaves it uncertain by 5 to 20 meV per atom."], "values": {"volume_Å3_per_atom": 13.74, "density_g_per_cm3": 15.06, "formation_energy_eV_per_atom": -0.749, "band_gap_eV": 0.0, "magnetic_order": "none"}, "structure": {"cell": {"a": 3.109, "c": 4.925}, "sites": [["Ta", "2d", "1/3", "2/3", 0.2534], ["C", "1a", 0, 0, 0]], "relaxed_in": "r²SCANh", "starting_structure": "a measured one from the Crystallography Open Database", "before_relaxation": {"space_group": "P-3m1", "cell": {"a": 3.106, "c": 4.946}, "sites": [["Ta", "2d", "1/3", "2/3", 0.252], ["C", "1a", 0, 0, 0]]}}, "measured": ["Measured at an unlisted temperature: a = 3.106 Å and c = 4.946 Å (Zeitschrift für Kristallographie - New Crystal Structures 216, 329, 2001; COD 8101059). The relaxed volume is 0.2% smaller. In the measured cell, the relaxed fractional coordinates put every atom within 0.01 Å of its measured place."], "notes_on_the_results": {"notes": ["Relaxed Ta₂C: space group P-3m1, 3 atoms in the primitive cell, 13.74 Å³ per atom, 15.06 g/cm³", "Neighbours: Ta has 3 C at 2.19 Å and 12 Ta (3 at 3.02, 3 at 3.07 and 6 at 3.11 Å). C has 6 Ta at 2.19 Å [CTa₆ octahedron].", "Formation energy: −0.749 eV per atom, from bcc Ta (space group Im-3m) and graphite (space group P6_3/mmc).", "Magnetism: no moments. No lower state with moments came from a search in r²SCAN, or from a start with high spins in r²SCANh.", "r²SCAN had relaxed the crystal to 13.80 Å³ per atom.", "Band gap (r²SCANh): none, so it is a metal."]}, "run_times": {"this_calculation": ["r²SCAN single point, 6 runs (3 atoms): from 2 s (847 k-points, light settings) to 15 s (6,174 k-points) on 4 vCPUs, summing to 43 s.", "r²SCAN relaxation (3 atoms, 1,125 k-points, 6 steps): 10 s on 4 vCPUs (Intel Xeon).", "r²SCAN relaxation (3 atoms, 6,174 k-points, 5 steps): 8 s on 16 vCPUs (AMD EPYC).", "r²SCANh single point, 3 runs (3 atoms, 700 k-points): from 14 s to 39 s (spin-polarised) on 16 vCPUs (AMD EPYC), summing to 88 s.", "r²SCANh relaxation (3 atoms, 700 k-points, 5 steps): 88 s on 16 vCPUs (AMD EPYC).", "Together these used 53 vCPU-minutes."]}}